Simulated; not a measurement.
{"formula": "C12H8Ag2FeN8", "space_group": "C2/c", "property": "surface energy and band edges", "of": {"face": "(1 1 2)", "termination": "H (out of C2H3N2), with H (out of C2H3N2) at 0.60 Å, C at 0.80 Å, C at 1.13 Å, N at 1.46 Å, C (out of C2H2) at 1.65 Å, CH (out of C2H3) at 2.23 Å, CH2 (out of C2H3) at 2.51 Å, C2N at 2.71 Å, CN at 2.87 Å, CH2 (out of C2H2) at 3.08 Å, 2 N at 3.40 Å, AgCN at 3.77 Å, C2H2N2 (out of C2H3N2) at 4.23 Å, Ag2Fe2 at 4.49 Å, C2H2N2 (out of C2H3N2) at 4.77 Å and C at 5.03 Å beneath it as cut"}, "method": {"name": "r²SCAN+rVV10 on a slab", "program": "dft"}, "notes": ["The cut isn't flat, but goes round some atoms.", "The slab is bare and stoichiometric. A learned potential (PET-OMat) chose its cut and starting positions, from which r²SCAN+rVV10 relaxed it, with its middle held.", "The remaining notes are on the crystal's structure and ground state.", "The gap in r²SCAN+rVV10 is typically 20 to 30% too narrow, by our tests."], "caution": "Some of these results are doubtful; see the notes after them.", "structure": {"cell": {"a": 6.813, "b": 15.628, "c": 13.19, "beta": 97.88}, "sites": [["Ag", "4e", 0, 0.3302, 0.25], ["Ag", "4e", 0, 0.5131, 0.25], ["Fe", "4a", 0, 0, 0], ["C", "8f", 0.0467, 0.314, 0.9236], ["C", "8f", 0.0851, 0.1582, 0.1156], ["C", "8f", 0.1398, 0.257, 0.8659], ["C", "8f", 0.1507, 0.3865, 0.9596], ["C", "8f", 0.2139, 0.3795, 0.3681], ["C", "8f", 0.2348, 0.4831, 0.6676], ["N", "8f", 0.156, 0.0075, 0.392], ["N", "8f", 0.162, 0.0997, 0.0575], ["N", "8f", 0.1772, 0.0775, 0.5781], ["N", "8f", 0.1766, 0.2275, 0.1553], ["H", "8f", 0.0645, 0.1471, 0.3691], ["H", "8f", 0.102, 0.3032, 0.559], ["H", "8f", 0.0699, 0.1979, 0.8365], ["H", "8f", 0.0861, 0.4336, 1.0051]], "relaxed_in": "r²SCAN+rVV10", "starting_structure": "a measured one from the Crystallography Open Database", "slab": {"atoms": 186, "thickness_A": 12.7, "surface_cell": {"a": 8.52, "b": 19.4, "gamma": 97.0}}}, "values": {"surface_energy_J_per_m2": null, "ionisation_energy_eV": null, "electron_affinity_eV": null}, "ground_state": {"method": "r²SCAN+rVV10", "program": "dft", "energy_above_hull_meV_per_atom": 286, "magnetic_order": "none"}, "notes_on_the_results": {"notes": ["More than 3.5 Å below the face, neighbouring atoms move 1.0 Å against each other as the slab relaxes, so it may no longer be a piece of this crystal. So its figures are unreliable, and none is given as a value.", "The cut breaks 2.4 Ag–C (2.13 Å) and 1.2 Ag–N (2.45 Å) bonds per nm², besides 2.4 Ag–C (2.88 Å) contacts, for the two new faces together.", "The remaining notes are on the crystal's structure and ground state.", "Its volume ends 12% smaller and its cell's c ends 7% shorter than in the measured structure from which it began, which is beyond the usual error.", "An atom of Fe has a shortest bond of 1.89 Å, against 2.12 in the starting structure. So it may have ended in a lower spin state than the real crystal's, and then the structure, moments and gap aren't the real one's."], "on_the_method": {"known_error": "None applies, since it gives no value."}}, "run_times": {"this_property": ["The learned potential PET-OMat, first guess at the structure, which DFT may not use (62 atoms): 25 s on 4 vCPUs (AMD EPYC).", "The learned potential PET-OMat, screening and relaxations of candidate slabs, 5 runs: from 11 s (at most 128 atoms) to 16 min (at most 200 atoms, 6 faces) on 16 vCPUs (AMD EPYC), summing to 55 min.", "r²SCAN+rVV10 relaxation in a fixed cell, 5 runs (cell with vacuum): from 81 s (124 atoms, 6 k-points, 8 steps) to 6.7 min (186 atoms, 2 k-points, 17 steps) on 16 vCPUs (Intel Xeon), summing to 19 min.", "r²SCAN+rVV10 single point, 10 runs: from 14 s (124 atoms, 12 k-points) to 4.2 min (248 atoms, 6 k-points, cell with vacuum) on 16 vCPUs, summing to 11 min.", "r²SCAN+rVV10 single point with band energies, 4 runs: from 13 s (62 atoms, 12 k-points, bands at 1 k-point) to 6.6 min (248 atoms, 6 k-points, bands at 14 k-points, cell with vacuum) on 16 vCPUs (Intel Xeon), summing to 10 min.", "HSE06 single point (62 atoms, 20 k-points): 61 s on 32 vCPUs (Intel Xeon).", "HSE06 single point, 2 runs (124 atoms, 2 k-points, cell with vacuum): 1.7 to 2.1 min each on 16 vCPUs (Intel Xeon).", "Together these used 27 vCPU-hours.", "These runs were for 3 cuts of its faces together."]}}